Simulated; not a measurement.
{"formula": "Nd2WO6", "space_group": "P2_12_12_1", "property": "phonon spectrum", "method": {"name": "harmonic phonons by finite displacements in r²SCAN", "program": "Our DFT code for the forces and phonopy 4.13 for the interpolation, with our own scripts for the force constants and sums", "known_error": "In our tests of r²SCAN on insulators without moments, the highest optical frequency at Γ, without any longitudinal shift, was typically 1.3% from the measured one (91 crystals) and the entropy at 298 K 1.2% (62), with nine in ten within about 6 and 4%, but one soft polar mode was 30% too low."}, "notes": ["The force constants are from frozen waves at 8 distinct wavevectors, on a superlattice that is at least 10 Å across.", "The LO–TO splitting is from Born charges and ε∞ found by perturbation theory in our DFT code with r²SCAN.", "The optical frequencies at Γ are without the shift of the longitudinal modes.", "The sums over the modes are given whether or not the crystal survives to each temperature, and leave out anharmonicity and thermal expansion.", "The sums also lack the part of the 4f electrons that are held in the core.", "An instability between the calculated wavevectors could be missed, as could a weak one to a uniform strain.", "The Debye temperature is that of a Debye spectrum with the same mean frequency, and can lie far from the usual one, which rests on the sound waves.", "The dispersion's lines are in the reciprocal axes of the conventional cell, and run from Γ up to the wave that doubles the primitive cell. A point with * is interpolated, which is least sure for the lowest branches, and can make a real mode imaginary. At ζ = 0 the longitudinal modes have their shift for that direction. Only the lowest and the highest modes are listed, and … stands for the rest.", "Wavevectors q are in the reciprocal axes of the conventional cell.", "Our tests of these vibrations against measurement had no crystal with a partly filled 4f shell in the core.", "The values leave out spin–orbit coupling.", "The remaining notes are on the crystal's structure and ground state.", "Nd is calculated as trivalent, with its 4f electrons held in the core, so their moment and levels are left out. Its PAW file is pslibrary's, regenerated with an added f projector that was set by agreement with VASP.", "The gap in r²SCAN is usually too narrow, but the 4f levels that are left out, above all Pr's and Tb's, can really lie inside a wide gap, and make the real one narrower still.", "The ground state's values with spin–orbit coupling are our DFT code's without it, plus the changes that VASP finds in r²SCAN, since our DFT code can't add it with our PAW files that hold 4f electrons in the core."], "structure": {"cell": {"a": 5.394, "b": 9.315, "c": 10.202}, "sites": [["Nd", "4a", 0.0253, 0.104, 0.4626], ["Nd", "4a", 0.0301, 0.2191, 0.8693], ["W", "4a", 0.0423, 0.4957, 0.3513], ["O", "4a", 0.066, 0.8505, 0.0244], ["O", "4a", 0.1708, 0.9504, 0.2848], ["O", "4a", 0.1842, 0.636, 0.241], ["O", "4a", 0.1939, 0.6355, 0.8219], ["O", "4a", 0.2195, 0.1098, 0.0642], ["O", "4a", 0.2476, 0.4102, 0.9897]], "relaxed_in": "r²SCAN", "starting_structure": "a calculated one from the Materials Project"}, "values": {"has_imaginary_modes": false, "highest_frequency_cm-1": 834, "optical_frequencies_at_gamma_cm-1": [61, 67, 76, 76, 78, 89, 92, 97, 99, 101, 102, 104, 111, 113, 115, 123, 131, 132, 133, 138, 143, 148, 154, 159, 161, 161, 169, 169, 171, 173, 173, 182, 182, 186, 187, 195, 204, 217, 229, 232, 237, 242, 247, 248, 253, 280, 280, 283, 285, 289, 292, 293, 294, 316, 324, 329, 330, 340, 348, 350, 351, 366, 367, 367, 381, 386, 413, 426, 432, 440, 449, 462, 465, 485, 493, 494, 498, 505, 511, 528, 533, 537, 546, 550, 552, 570, 572, 578, 578, 587, 603, 608, 612, 615, 620, 631, 664, 665, 686, 700, 729, 815, 818, 823, 830], "highest_longitudinal_frequency_at_gamma_cm-1": 834, "frequencies_at_zone_boundary_cm-1": {"q = (0, 0, 1/2)": [41, 41, 44, 44, 78, 78, 81, 81, 85, 85, 93, 93, 101, 101, 109, 109, 114, 114, 127, 127, 135, 135, 138, 138, 145, 145, 157, 157, 160, 160, 171, 171, 174, 174, 186, 186, 191, 191, 205, 205, 223, 223, 233, 233, 242, 242, 258, 258, 280, 280, 285, 285, 288, 288, 296, 296, 318, 318, 330, 330, 348, 348, 353, 353, 367, 367, 394, 394, 413, 413, 428, 428, 449, 449, 480, 480, 491, 491, 504, 504, 509, 509, 531, 531, 542, 542, 557, 557, 574, 574, 577, 577, 597, 597, 614, 614, 621, 621, 659, 659, 683, 683, 731, 731, 820, 820, 831, 831], "q = (0, 1/2, 0)": [43, 43, 50, 50, 74, 74, 78, 78, 86, 86, 95, 95, 105, 105, 113, 113, 116, 116, 122, 122, 131, 131, 139, 139, 155, 155, 156, 156, 162, 162, 172, 172, 175, 175, 183, 183, 188, 188, 202, 202, 222, 222, 237, 237, 242, 242, 254, 254, 278, 278, 282, 282, 289, 289, 296, 296, 321, 321, 326, 326, 349, 349, 357, 357, 369, 369, 380, 380, 391, 391, 442, 442, 455, 455, 469, 469, 489, 489, 503, 503, 516, 516, 532, 532, 542, 542, 558, 558, 560, 560, 587, 587, 605, 605, 609, 609, 626, 626, 672, 672, 697, 697, 715, 715, 817, 817, 827, 827], "q = (1/2, 0, 0)": [53, 53, 71, 71, 74, 74, 78, 78, 85, 85, 91, 91, 99, 99, 103, 103, 111, 111, 121, 121, 136, 136, 140, 140, 148, 148, 154, 154, 161, 161, 165, 165, 175, 175, 184, 184, 186, 186, 191, 191, 232, 232, 235, 235, 245, 245, 262, 262, 278, 278, 284, 284, 299, 299, 314, 314, 332, 332, 341, 341, 364, 364, 369, 369, 392, 392, 400, 400, 412, 412, 427, 427, 452, 452, 471, 471, 474, 474, 489, 489, 503, 503, 533, 533, 535, 535, 546, 546, 573, 573, 582, 582, 589, 589, 606, 606, 634, 634, 647, 647, 708, 708, 729, 729, 815, 815, 820, 820], "q = (0, 1/2, 1/2)": [56, 56, 60, 60, 68, 68, 70, 70, 96, 96, 97, 97, 106, 106, 106, 106, 118, 118, 122, 122, 131, 131, 136, 136, 148, 148, 151, 151, 164, 164, 166, 166, 174, 174, 186, 186, 197, 197, 203, 203, 219, 219, 236, 236, 244, 244, 256, 256, 278, 278, 286, 286, 289, 289, 290, 290, 321, 321, 326, 326, 351, 351, 353, 353, 375, 375, 379, 379, 408, 408, 430, 430, 454, 454, 469, 469, 492, 492, 511, 511, 515, 515, 526, 526, 548, 548, 555, 555, 566, 566, 578, 578, 599, 599, 613, 613, 630, 630, 665, 665, 697, 697, 715, 715, 820, 820, 826, 826], "q = (1/2, 1/2, 0)": [56, 56, 65, 65, 76, 76, 81, 81, 85, 85, 90, 90, 98, 98, 100, 100, 118, 118, 121, 121, 135, 135, 136, 136, 151, 151, 151, 151, 159, 159, 168, 168, 175, 175, 182, 182, 184, 184, 189, 189, 235, 235, 240, 240, 246, 246, 259, 259, 276, 276, 280, 280, 302, 302, 314, 314, 336, 336, 340, 340, 364, 364, 368, 368, 391, 391, 402, 402, 411, 411, 422, 422, 455, 455, 461, 461, 483, 483, 491, 491, 504, 504, 531, 531, 537, 537, 540, 540, 580, 580, 581, 581, 590, 590, 603, 603, 635, 635, 641, 641, 715, 715, 723, 723, 815, 815, 819, 819], "q = (1/2, 0, 1/2)": [59, 59, 65, 65, 77, 77, 77, 77, 88, 88, 91, 91, 99, 99, 104, 104, 108, 108, 119, 119, 140, 140, 145, 145, 147, 147, 154, 154, 155, 155, 169, 169, 169, 169, 179, 179, 188, 188, 192, 192, 234, 234, 237, 237, 243, 243, 258, 258, 279, 279, 281, 281, 302, 302, 317, 317, 326, 326, 341, 341, 364, 364, 371, 371, 390, 390, 399, 399, 417, 417, 423, 423, 451, 451, 468, 468, 480, 480, 482, 482, 517, 517, 520, 520, 538, 538, 544, 544, 574, 574, 584, 584, 596, 596, 601, 601, 636, 636, 639, 639, 708, 708, 730, 730, 816, 816, 819, 819], "q = (1/2, 1/2, 1/2)": [62, 62, 62, 62, 74, 74, 74, 74, 92, 92, 92, 92, 105, 105, 105, 105, 113, 113, 113, 113, 140, 140, 140, 140, 149, 149, 149, 149, 162, 162, 162, 162, 174, 174, 174, 174, 189, 189, 189, 189, 239, 239, 239, 239, 251, 251, 251, 251, 278, 278, 278, 278, 310, 310, 310, 310, 334, 334, 334, 334, 368, 368, 368, 368, 395, 395, 395, 395, 417, 417, 417, 417, 458, 458, 458, 458, 485, 485, 485, 485, 520, 520, 520, 520, 539, 539, 539, 539, 581, 581, 581, 581, 598, 598, 598, 598, 635, 635, 635, 635, 719, 719, 719, 719, 817, 817, 817, 817]}, "dispersion_cm-1": {"(ζ, 0, 0)": {"ζ = 0": [0, 0, 0, 61, 67, 75, 76, 78, 89, 92, 97, 99, 102, 103, 104, 111, 114, "…", 746, 815, 818, 823, 834], "ζ = 1/4*": [41, 43, 63, 68, 73, 74, 79, 84, 86, 90, 92, 96, 98, 104, 107, "…", 743, 813, 817, 822, 827], "ζ = 1/2": [53, 53, 71, 71, 74, 74, 79, 79, 85, 85, 91, 91, 99, 99, 103, 103, 111, 111, 121, 121, 136, 136, 140, 140, 148, 148, 153, 153, 161, 161, "…", 647, 647, 708, 708, 729, 729, 815, 815, 820, 820]}, "(0, ζ, 0)": {"ζ = 0": [0, 0, 0, 61, 67, 75, 76, 79, 89, 92, 97, 99, 101, 102, 108, 111, 113, "…", 729, 815, 818, 825, 830], "ζ = 1/4*": [23, 26, 46, 57, 69, 69, 75, 77, 83, 92, 100, 100, 104, 104, 109, "…", 724, 816, 818, 826, 829], "ζ = 1/2": [43, 43, 50, 50, 74, 74, 78, 78, 86, 86, 95, 95, 105, 105, 113, 113, 116, 116, 122, 122, 131, 131, 139, 139, 155, 155, 156, 156, 162, 162, "…", 672, 672, 697, 697, 715, 715, 817, 817, 827, 827]}, "(0, 0, ζ)": {"ζ = 0": [0, 0, 0, 61, 67, 75, 76, 78, 89, 96, 97, 99, 101, 102, 104, 111, 113, "…", 733, 818, 823, 830, 832], "ζ = 1/4*": [21, 23, 42, 58, 63, 70, 79, 80, 92, 95, 96, 98, 99, 105, 107, "…", 732, 819, 822, 831, 832], "ζ = 1/2": [41, 41, 44, 44, 78, 78, 81, 81, 85, 85, 93, 93, 101, 101, 109, 109, 114, 114, 127, 127, 135, 135, 138, 138, 145, 145, 157, 157, 160, 160, "…", 659, 659, 683, 683, 731, 731, 821, 821, 831, 831]}}, "density_of_states": {"bin_width_cm-1": 50, "percent_of_modes": [1, 11, 12, 13, 6, 7, 6, 7, 4, 6, 7, 6, 4, 2, 3, 0, 4]}, "mean_frequency_cm-1": 341, "mean_frequency_by_element_cm-1": {"Nd": 140, "W": 190, "O": 433}, "debye_temperature_of_the_mean_frequency_K": 653, "widest_gap_cm-1": 66, "branch_groups": [{"branches": 40, "range_cm-1": [0, 206], "kinetic_energy_percent": {"Nd": 54, "O": 24, "W": 22}}, {"branches": 8, "range_cm-1": [217, 267], "kinetic_energy_percent": {"O": 68, "Nd": 18, "W": 15}}, {"branches": 56, "range_cm-1": [274, 746], "kinetic_energy_percent": {"O": 95}}, {"branches": 4, "range_cm-1": [812, 834], "kinetic_energy_percent": {"O": 99}}], "zero_point_energy_meV_per_atom": 63.3, "vibrational_free_energy_meV_per_atom": {"50 K": 63, "100 K": 61, "200 K": 50, "298 K": 32, "600 K": -62, "1000 K": -242}, "vibrational_entropy_J_per_K_mol_atoms": {"50 K": 1.9, "100 K": 6.2, "200 K": 14.7, "298 K": 21.7, "600 K": 36.8, "1000 K": 48.9}, "isochoric_heat_capacity_J_per_K_mol_atoms": {"50 K": 3.9, "100 K": 8.9, "200 K": 15.7, "298 K": 19.4, "600 K": 23.2, "1000 K": 24.3}, "isochoric_specific_heat_at_298_K_J_per_g_K": 0.307, "mean_on_site_force_constant_N_per_m": {"Nd": 211, "W": 629, "O": 210}, "rms_displacement_along_one_axis_at_298_K_Å": {"Nd": 0.071, "W": 0.063, "O": 0.089}, "rms_displacement_along_one_axis_at_0_K_Å": {"Nd": 0.032, "W": 0.028, "O": 0.057}, "rms_displacement_by_axis_at_298_K_Å": {"Nd": {"a": 0.072, "b": 0.071, "c": 0.07}, "W": {"a": 0.062, "b": 0.064, "c": 0.063}, "O": {"a": 0.091, "b": 0.091, "c": 0.086}}}, "measured": ["Measured on Nd2WO6 (C2/c): standard entropy 221 J/(mol K)."], "ground_state": {"method": "r²SCAN", "program": "our DFT code", "energy_above_hull_meV_per_atom": 0, "magnetic_order_without_4f_moments": "none"}, "notes_on_the_results": {"notes": ["The zone's boundary is listed only where a wave doubles the cell. The softest mode there has 54% of its kinetic energy on Nd, 33% on W and 14% on O."]}, "run_times": {"this_property": ["Our DFT code, r²SCAN single point (36 atoms, 32 k-points): 74 s on 4 vCPUs (Intel Xeon).", "Our DFT code, r²SCAN single point, 245 runs: from 14 s (36 atoms, 32 k-points) to 3.1 min (72 atoms, 16 k-points) on 16 vCPUs, summing to 4.3 h.", "Our DFT code, r²SCAN DFPT permittivity and Born charges with their ground state (36 atoms, 24 k-points, 96-point k-mesh for the field's response in a reduced basis): 11 min on 16 vCPUs (Intel Xeon).", "phonopy, phonon spectrum and thermal properties from given force constants (36 atoms): 6 s on 4 vCPUs (AMD EPYC).", "phonopy, phonon density of states from given force constants (36 atoms): 3 s on 4 vCPUs (AMD EPYC).", "phonopy, phonon dispersion from given force constants (36 atoms): 2 s on 4 vCPUs (AMD EPYC).", "Together these used 72 vCPU-hours."]}}